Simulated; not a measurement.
{"formula": "RuS2", "space_group": "Pa-3", "property": "point defect", "of": {"defect": "Se on S's site"}, "method": {"name": "HSE06 supercell at one k-point, with the atoms held where r²SCAN left them after a search in PBEsol, and corrected for its size", "program": "VASP 6.6.1, with our DFT code for the band gap and the permittivities, and pydefect 0.10.1 for the correction", "known_error": "This sort of defect wasn't checked systematically, but donors' levels deeper than 0.1 eV were 0.3 eV from measured ones on average, and anion vacancies' 0.5 eV."}, "notes": ["VASP then ran HSE06 on one of the defect's structures and on the perfect cell, with the atoms held. Those are the states that were stable in r²SCAN or might become so, and the hybrid hasn't tested any other charge. The valence-band top is the perfect cell's highest level, moved by r²SCAN's step from its k-point to the true top, and the gap of 1.7 eV is HSE06's by our DFT code.", "An electron that might trap itself beside it wasn't sought. Only the nearest neighbours are listed, so longer bonds may be left out."], "structure": {"cell": {"a": 5.632}, "sites": [["Ru", "4a", 0, 0, 0], ["S", "8c", 0.3879, 0.3879, 0.3879]], "relaxed_in": "r²SCAN", "starting_structure": "a measured one from the Crystallography Open Database"}, "values": {"host_band_gap_eV": 1.73, "stable_charges": [0], "transition_levels": []}, "ground_state": {"method": "r²SCAN", "program": "our DFT code", "energy_above_hull_meV_per_atom": 0, "magnetic_order": "none"}, "notes_on_the_results": {"notes": ["Charges from +2 to −2 were calculated, in a supercell of 48 atoms whose images lie 9.8 Å apart. There, at one mean-value k-point, away from Γ, VASP relaxed 13 defect structures with PBEsol, and then, with r²SCAN, the best at each charge that the defect held. A relaxation stops, often at its first step in the second functional, once it is predicted to gain under 4 meV more in the first or 8 meV in the second, and that gain is counted. One that runs out of steps may have up to 50 meV left. The size correction (after Kumagai and Oba) uses a static permittivity of 17.5.", "The defect is neutral at every Fermi level, with no level found in the gap. No positive state was found to be stable in the gap. No negative state was found to be stable in the gap.", "Counting from the valence-band top, the study from r²SCAN's energies, in the same gap, has no level in the gap.", "At a charge of 0, it has 1 S at 2.27 Å and 3 Ru at 2.41 Å, where S had 1 S at 2.19 Å and 3 Ru at 2.36 Å.", "The remaining notes are on the crystal's structure and ground state.", "An estimate puts this formula's other structure higher. It rests on a stored DFT result in ABINIT's r²SCAN, shifted by a fit to the scale of our DFT code's r²SCAN. Only the shift depends on a structure that a learned potential relaxed.", "At its size, the gap in r²SCAN is typically 20 to 40% too narrow, by our tests, and can be under half the real one."]}, "run_times": {"this_property": ["Our DFT code, r²SCAN single point (12 atoms, 54 k-points): 6 s on 4 vCPUs (AMD EPYC).", "Our DFT code, HSE06 single point with band energies (12 atoms, 5×5×5 k-mesh, bands at 3 k-points): 54 s on 16 vCPUs (AMD EPYC).", "Our DFT code, r²SCAN single point with band energies (12 atoms, 5×5×5 k-mesh, bands at 4 k-points): 6 s on 4 vCPUs (AMD EPYC).", "Our DFT code, r²SCAN DFPT Γ-point phonons, permittivity and Born charges with their ground state (12 atoms, 128 k-points, further k-points of its own for the field's response): 30 s on 16 vCPUs (AMD EPYC).", "pydefect, finite-size charge corrections, 12 runs: 2 to 3 s each on 4 vCPUs (AMD EPYC), summing to 29 s.", "Its runs, timed or not, include those on the perfect crystal, and the semilocal search for the defect's structures."]}}